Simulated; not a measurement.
{"formula": "HF", "space_group": "Cmcm", "property": "band gap under pressure", "method": {"name": "r²SCAN+rVV10, from cells of slightly less and more volume with the shape and atoms relaxed, at 0 K", "program": "dft", "known_error": "In our tests of r²SCAN on nine mostly stiff crystals without moments, the gap's dE/d ln V was on average 1.0 eV from the measured one and its dE/dP 7 meV per GPa, though a soft crystal's error per GPa can be many times that."}, "notes": ["Its molecules, chains or layers are only weakly bound to one another, so the modulus, and any slope per GPa, is rough.", "The remaining notes are on the crystal's structure and ground state.", "In a crystal of molecules, the gap in r²SCAN+rVV10 was typically 35 to 45% narrower than by G₀W₀ in our tests."], "caution": "The crystal's structure or ground state is in some doubt; see the notes after the results.", "values": {"gap_slope_with_pressure_meV_per_GPa": 106, "gap_slope_with_log_volume_eV": -1.76, "least_direct_gap_slope_with_log_volume_eV": -1.76, "hydrostatic_bulk_modulus_GPa": 16.6}, "structure": {"cell": {"a": 2.906, "b": 4.418, "c": 5.169}, "sites": [["H", "4c", 0, 0.0666, 0.25], ["F", "4c", 0, 0.8534, 0.25]], "relaxed_in": "r²SCAN+rVV10", "starting_structure": "a calculated one from the Materials Project"}, "ground_state": {"method": "r²SCAN+rVV10", "program": "dft", "energy_above_hull_meV_per_atom": 46, "band_gap_eV": 8.15, "magnetic_order": "none"}, "notes_on_the_results": {"notes": ["With 2% less and more volume (steps of 0.02 in ln V), and the shape and atoms relaxed, the pressure changes by +0.36 and −0.31 GPa, which is a bulk modulus of 16.6 GPa. Each 1% of volume changes a by 0.28%, b by 0.12% and c by 0.60%.", "The r²SCAN+rVV10 gap changes by +36 meV when squeezed and by −34 meV when stretched, so dE/d ln V is −1.76 eV and dE/dP is 105.8 meV per GPa.", "The gap stays direct, so the least direct gap has nearly the same slope.", "The remaining notes are on the crystal's structure and ground state.", "The crystal's relaxation began in space group Cmc2_1 with 4 atoms in the primitive cell, and ended within 0.03 Å of the higher symmetry of space group Cmcm.", "The crystal lies 46 meV per atom above another structure of this formula, one from our own calculations in space group Cmc2_1."]}, "run_times": {"this_property": ["r²SCAN+rVV10 relaxation in a fixed cell, 6 runs (4 atoms, 1,176 k-points): from 8 s (1 step) to 12 s (3 steps) on 4 vCPUs (Intel Xeon), summing to 54 s.", "r²SCAN+rVV10 single point with band energies, 3 runs (4 atoms, 288 k-points, bands at 133 k-points): 5 to 6 s each on 4 vCPUs (Intel Xeon), summing to 17 s.", "Together these used 4.7 vCPU-minutes."]}}